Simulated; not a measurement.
{"formula": "Cs3NaBe2F8", "space_group": "P-3m1", "property": "Bader charges", "method": {"name": "r²SCAN, with Bader's analysis of the density", "program": "our DFT code", "known_error": "In our tests on over 100 crystals, our DFT code's and VASP's mean charges of an element differed by 0.01 e in the median, and by about 0.3 e at most, in perchlorates, where our DFT code's match a calculation with all the electrons."}, "notes": ["A Bader charge is not an oxidation state: in a salt it's usually smaller, and in an alloy it also counts how the atoms share the space.", "Our own script averages the atoms' charges, and gives any maximum of the density on a bond between two like atoms of a non-metal or metalloid to those atoms.", "The remaining notes are on the crystal's structure and ground state.", "The gap of a halide in r²SCAN is typically 25 to 35% too narrow, by our tests."], "structure": {"cell": {"a": 5.931, "c": 7.857}, "sites": [["Cs", "1a", 0, 0, 0], ["Cs", "2d", "1/3", "2/3", 0.3026], ["Na", "1b", 0, 0, 0.5], ["Be", "2d", "1/3", "2/3", 0.7369], ["F", "2d", "1/3", "2/3", 0.9311], ["F", "6i", 0.1896, 0.8104, 0.6677]], "relaxed_in": "r²SCAN", "starting_structure": "a calculated one, made by putting other elements into a structure from the Materials Project or the Crystallography Open Database and relaxing it with the learned potential PET-OMat"}, "values": {"mean_charges_e": {"Cs": 0.92, "Na": 0.91, "Be": 1.78, "F": -0.9}, "mean_basin_volumes_Å3": {"Cs": 33.2, "Na": 8.4, "Be": 1.3, "F": 16.1}}, "ground_state": {"method": "r²SCAN", "program": "our DFT code", "energy_above_hull_meV_per_atom": 5, "magnetic_order": "none"}, "run_times": {"this_property": ["Our DFT code, r²SCAN single point with Bader charges (14 atoms, 240 k-points): 21 s on 4 vCPUs (Intel Xeon)."]}}